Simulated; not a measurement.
{"formula": "Ba9Ca3Mo4N16", "space_group": "P2_1", "property": "effective masses", "method": {"name": "r²SCAN without spin–orbit coupling or phonons, as the bare bands' conductivity masses, averaged over each edge's carriers at 300 K", "program": "The DFT code and BoltzTraP2 26.3.1", "known_error": "We have no test on bands as narrow as its holes', whose masses depend strongly on the functional, and whose real carriers often hop as small polarons, while in our tests the electrons' masses of 12 semiconductors were 8% off HSE06's."}, "notes": ["A carrier's mass is the harmonic mean over directions.", "The distance to the next band is the least at one k-point, among the states within 0.1 eV of the edge.", "A density-of-states mass gives the effective density of states at 300 K, and can lie under the conductivity mass where a band isn't parabolic.", "Coordinates of k are in the reciprocal axes of the conventional cell.", "The remaining notes are on the crystal's structure and ground state.", "The gap in r²SCAN is typically 20 to 30% too narrow, by our tests."], "structure": {"cell": {"a": 10.038, "b": 10.481, "c": 12.045, "beta": 89.71}, "sites": [["Ba", "2a", 0.0441, 0, 0.1153], ["Ba", "2a", 0.0591, 0.4979, 0.3806], ["Ba", "2a", 0.125, 0.7039, 0.6458], ["Ba", "2a", 0.1328, 0.192, 0.8541], ["Ba", "2a", 0.2144, 0.1049, 0.3905], ["Ba", "2a", 0.3707, 0.2772, 0.1405], ["Ba", "2a", 0.3668, 0.7564, 0.3548], ["Ba", "2a", 0.4467, 0.4693, 0.8807], ["Ba", "2a", 0.4431, 0.9649, 0.6167], ["Ca", "2a", 0.2171, 0.6209, 0.1023], ["Ca", "2a", 0.2911, 0.3541, 0.6076], ["Ca", "2a", 0.2819, 0.8494, 0.8983], ["Mo", "2a", 0.0338, 0.3329, 0.1149], ["Mo", "2a", 0.0296, 0.8209, 0.3744], ["Mo", "2a", 0.4498, 0.6379, 0.6175], ["Mo", "2a", 0.4673, 0.1382, 0.8789], ["N", "2a", 0.0689, 0.4507, 0.6912], ["N", "2a", 0.0783, 0.9421, 0.8064], ["N", "2a", 0.0778, 0.7345, 0.9744], ["N", "2a", 0.0921, 0.2168, 0.5538], ["N", "2a", 0.1196, 0.2253, 0.2127], ["N", "2a", 0.1181, 0.7216, 0.2681], ["N", "2a", 0.165, 0.412, 0.0268], ["N", "2a", 0.1548, 0.8799, 0.4764], ["N", "2a", 0.3196, 0.5681, 0.5257], ["N", "2a", 0.3389, 0.0598, 0.9687], ["N", "2a", 0.3734, 0.7417, 0.7275], ["N", "2a", 0.3812, 0.2439, 0.7772], ["N", "2a", 0.4201, 0.5259, 0.1971], ["N", "2a", 0.4235, 0.7389, 0.0309], ["N", "2a", 0.4391, 0.2414, 0.4699], ["N", "2a", 0.4506, 0.008, 0.3194]], "relaxed_in": "r²SCAN", "starting_structure": "a calculated one from the Materials Project"}, "values": {"electron_mass_mₑ": 1.0, "electron_masses_by_direction_mₑ": {"along a": 0.64, "along b": 0.9, "along c": 4.3}, "electron_density_of_states_mass_mₑ": 1.1, "effective_density_of_conduction_states_at_300_K_per_cm3": 2.9e+19, "conduction_bottom_at": "zone-boundary point k = (0, 0, 0.5)", "distance_to_the_next_conduction_band_eV": 0.16, "hole_mass_mₑ": 9.7, "hole_masses_by_direction_mₑ": {"along b": 5.4, "at 8° from a": 10, "at 8° from the normal to the ab plane": 35}, "hole_density_of_states_mass_mₑ": 7.0, "effective_density_of_valence_states_at_300_K_per_cm3": 4.6e+20, "valence_top_at": "zone-boundary point k = (0, 0, 0.5)", "distance_to_the_next_valence_band_eV": 0.0}, "ground_state": {"method": "r²SCAN", "program": "dft", "energy_above_hull_meV_per_atom": 8, "magnetic_order": "none"}, "run_times": {"this_property": ["r²SCAN single point with band energies, 5 runs (64 atoms, 8 k-points): from 68 s (bands at 18 k-points) to 19 min (bands at 320 k-points) on 16 vCPUs (Intel Xeon), summing to 46 min.", "BoltzTraP2, band interpolation and Boltzmann transport (64 atoms, 21 bands, 267 irreducible k-points): 4 s on 4 vCPUs (AMD EPYC).", "Together these used 12 vCPU-hours."]}}